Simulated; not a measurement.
{"formula": "La2RhIrGe4", "space_group": "Amm2", "property": "plasma frequency and Fermi velocity", "method": {"name": "r²SCAN", "program": "The DFT code and BoltzTraP2 26.3.1", "known_error": "In our tests on 28 metals, its plasma frequencies missed the measured ones by 13% in the median and were mostly too high, most of all in the magnets Fe and FeSn, at 1.7 and 2.6 times the measured."}, "notes": ["BoltzTraP2 interpolated the bands from 528 irreducible k-points. The sums over the Fermi surface are at 300 K, without spin–orbit coupling. The plasma frequency is Drude's, unscreened. All electrons are taken to have one mean free path λ, which isn't calculated. Correlations that make electrons heavier are left out."], "values": {"plasma_frequency_eV": 4.53, "rms_fermi_velocity_1e5_m_per_s": 6.12, "resistivity_times_mean_free_path_1e-16_ohm_m2": 15.3, "lowest_plasma_frequency_eV": 2.29, "highest_plasma_frequency_eV": 5.63, "resistivity_times_mean_free_path_along_best_axis_1e-16_ohm_m2": 10.1, "resistivity_times_mean_free_path_along_worst_axis_1e-16_ohm_m2": 53.6}, "structure": {"cell": {"a": 4.375, "b": 4.405, "c": 17.252}, "sites": [["La", "2a", 0, 0, 0], ["La", "2b", 0.5, 0, 0.2175], ["Rh", "2a", 0, 0, 0.7895], ["Ir", "2b", 0.5, 0, 0.4284], ["Ge", "2a", 0, 0, 0.3584], ["Ge", "2a", 0, 0, 0.6497], ["Ge", "2b", 0.5, 0, 0.5679], ["Ge", "2b", 0.5, 0, 0.858]], "relaxed_in": "r²SCAN", "starting_structure": "a calculated one from the Open Quantum Materials Database"}, "ground_state": {"method": "r²SCAN", "program": "dft", "energy_above_hull_meV_per_atom": 1, "magnetic_order": "none"}, "notes_on_the_results": {"notes": ["The plasma frequency is 5.63 eV along a, 4.97 along b and 2.29 along c, with a root mean square of 4.53. On their own k-mesh, these sums have 0.44 states per eV and atom at the Fermi level.", "The resistivity times λ is 10.1 × 10⁻¹⁶ Ω m² along a, 12.8 along b and 53.6 along c, with a harmonic mean of 15.3."]}, "run_times": {"this_property": ["r²SCAN single point with band energies (8 atoms, 270 k-points, bands at 88 k-points): 37 s on 4 vCPUs (AMD EPYC).", "r²SCAN single point with band energies, 4 runs (8 atoms, 270 k-points): from 14 s (bands at 216 k-points) to 22 s (bands at 528 k-points) on 16 vCPUs (AMD EPYC), summing to 76 s.", "BoltzTraP2, band interpolation and Boltzmann transport, 3 runs (8 atoms): from 5 s (5 bands, 88 irreducible k-points) to 6 s (5 bands, 528 irreducible k-points) on 4 vCPUs (AMD EPYC), summing to 17 s.", "Together these used 24 vCPU-minutes."]}}